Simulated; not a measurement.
{"formula": "Ca4Nb2O9", "space_group": "P1", "property": "band gap", "method": {"name": "HSE06, without phonons or spin–orbit coupling, but for the values that name the coupling", "program": "dft"}, "notes": ["Whether the gap is direct is left open, since the calculated cell is nearly 3 copies of a smaller one, whose bands it folds together."], "caution": "The crystal's structure or ground state is in some doubt; see the notes after the results.", "values": {"band_gap_eV": 4.08, "gap_type": null, "least_direct_gap_eV": null, "band_gap_with_spin_orbit_eV": 4.08}, "structure": {"cell": {"a": 7.99, "b": 9.755, "c": 11.318, "alpha": 72.41, "beta": 88.57, "gamma": 67.22}, "sites": [["Ca", "1a", 0, 0, 0], ["Ca", "1a", 0.0021, 0.0016, 0.5005], ["Ca", "1a", 0.0559, 0.3667, 0.3838], ["Ca", "1a", 0.1301, 0.316, 0.9272], ["Ca", "1a", 0.2255, 0.0132, 0.7352], ["Ca", "1a", 0.2985, 0.9614, 0.2669], ["Ca", "1a", 0.3274, 0.343, 0.6665], ["Ca", "1a", 0.3809, 0.6962, 0.0716], ["Ca", "1a", 0.4679, 0.6488, 0.5947], ["Ca", "1a", 0.5349, 0.3571, 0.4083], ["Ca", "1a", 0.6242, 0.3002, 0.9338], ["Ca", "1a", 0.6722, 0.6622, 0.3375], ["Ca", "1a", 0.7024, 0.0384, 0.7245], ["Ca", "1a", 0.7797, 0.9852, 0.2654], ["Ca", "1a", 0.8768, 0.6755, 0.0753], ["Ca", "1a", 0.9401, 0.6417, 0.6176], ["Nb", "1a", 0.1552, 0.672, 0.3437], ["Nb", "1a", 0.1662, 0.6864, 0.8328], ["Nb", "1a", 0.3243, 0.3414, 0.1566], ["Nb", "1a", 0.4873, 0.016, 0.4933], ["Nb", "1a", 0.5052, 0.998, 0.9979], ["Nb", "1a", 0.6776, 0.661, 0.8392], ["Nb", "1a", 0.8314, 0.3188, 0.1695], ["Nb", "1a", 0.8454, 0.3302, 0.6593], ["O", "1a", 0.0113, 0.7958, 0.4376], ["O", "1a", 0.0176, 0.8755, 0.7147], ["O", "1a", 0.0482, 0.3588, 0.7267], ["O", "1a", 0.0635, 0.3945, 0.1531], ["O", "1a", 0.0899, 0.7538, 0.9758], ["O", "1a", 0.1386, 0.844, 0.1952], ["O", "1a", 0.2219, 0.4641, 0.4646], ["O", "1a", 0.2442, 0.573, 0.7144], ["O", "1a", 0.2688, 0.008, 0.9416], ["O", "1a", 0.308, 0.923, 0.5305], ["O", "1a", 0.3172, 0.4535, 0.985], ["O", "1a", 0.3225, 0.5009, 0.2236], ["O", "1a", 0.3492, 0.1991, 0.3499], ["O", "1a", 0.3628, 0.1485, 0.11], ["O", "1a", 0.3831, 0.7333, 0.8356], ["O", "1a", 0.3961, 0.6618, 0.3913], ["O", "1a", 0.4123, 0.1112, 0.6262], ["O", "1a", 0.4576, 0.1934, 0.8636], ["O", "1a", 0.5291, 0.8193, 0.1443], ["O", "1a", 0.5876, 0.8922, 0.3823], ["O", "1a", 0.6018, 0.3456, 0.6107], ["O", "1a", 0.6184, 0.2665, 0.1735], ["O", "1a", 0.6407, 0.8582, 0.9002], ["O", "1a", 0.6505, 0.7997, 0.6687], ["O", "1a", 0.6792, 0.497, 0.7837], ["O", "1a", 0.6875, 0.5482, 0.0223], ["O", "1a", 0.6962, 0.0741, 0.4899], ["O", "1a", 0.7271, 0.0044, 0.0607], ["O", "1a", 0.7562, 0.4311, 0.2901], ["O", "1a", 0.7762, 0.5409, 0.5396], ["O", "1a", 0.8571, 0.1588, 0.806], ["O", "1a", 0.9127, 0.2455, 0.0298], ["O", "1a", 0.9413, 0.6056, 0.8548], ["O", "1a", 0.9487, 0.6474, 0.2752], ["O", "1a", 0.984, 0.1286, 0.2885], ["O", "1a", 0.9886, 0.2083, 0.5643]], "relaxed_in": "r²SCAN", "starting_structure": "a calculated one from the Materials Project"}, "ground_state": {"method": "r²SCAN", "program": "dft", "energy_above_hull_meV_per_atom": 23, "band_gap_eV": 3.04, "magnetic_order": "none"}, "notes_on_the_results": {"notes": ["Spin–orbit coupling doesn't change the gap in r²SCAN on this structure, and so is taken not to change HSE06's.", "The remaining notes are on the crystal's structure and ground state.", "The crystal lies 23 meV per atom above another structure of this formula, one from the Materials Project in space group P2_1/c."], "on_the_method": {"known_error": "In our tests on 35 oxides of early transition metals to which it gave over 4 eV, HSE06's gap was always wider than the measured one, mostly an edge of absorption, by 1.0 eV on average."}}, "run_times": {"this_property": ["HSE06 single point with band energies (60 atoms, 8 k-points, bands at 4 k-points): 56 s on 32 vCPUs (AMD EPYC).", "r²SCAN+SOC single point with band energies (60 atoms, 18 k-points, with a search for the band edges over many further k-points): 10 min on 16 vCPUs (AMD EPYC).", "Together these used 3.3 vCPU-hours.", "Of these, the runs added for a study of the band edges with spin–orbit coupling (methods run: r²SCAN+SOC) used 2.8 vCPU-hours.", "A calculation may also rest on runs that weren't added for it."]}}